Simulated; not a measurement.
{"formula": "Ca3Rh2Sb3", "space_group": "Cmcm", "property": "Bader charges", "method": {"name": "r²SCAN, with Bader's analysis of the density", "program": "our DFT code", "known_error": "In our tests on over 100 crystals, our DFT code's and VASP's mean charges of an element differed by 0.01 e in the median, and by about 0.3 e at most, in perchlorates, where our DFT code's match a calculation with all the electrons."}, "notes": ["Sites are numbered by element in the order of the structure's list, and are given only where an element's atoms differ by 0.05 e or more.", "A Bader charge is not an oxidation state: in a salt it's usually smaller, and in an alloy it also counts how the atoms share the space.", "Our own script averages the atoms' charges, and gives any maximum of the density on a bond between two like atoms of a non-metal or metalloid to those atoms.", "Electrons between the atoms, as in an electride, count as an atom's unless the density has a maximum there.", "The values leave out spin–orbit coupling."], "structure": {"cell": {"a": 4.577, "b": 11.068, "c": 15.054}, "sites": [["Ca", "4c", 0, 0.1418, 0.25], ["Ca", "8f", 0, 0.4207, 0.1106], ["Rh", "8f", 0, 0.2922, 0.5991], ["Sb", "4c", 0, 0.8409, 0.25], ["Sb", "8f", 0, 0.1322, 0.0371]], "relaxed_in": "r²SCAN", "starting_structure": "a calculated one from the Open Quantum Materials Database"}, "values": {"mean_charges_e": {"Ca": 1.39, "Rh": -1.05, "Sb": -0.69}, "charges_of_unlike_sites_e": {"Sb1": -1.27, "Sb2": -0.4}, "mean_basin_volumes_Å3": {"Ca": 14.5, "Rh": 25.7, "Sb": 32.0}}, "ground_state": {"method": "r²SCAN", "program": "our DFT code", "energy_above_hull_meV_per_atom": 33, "magnetic_order": "none"}, "run_times": {"this_property": ["Our DFT code, r²SCAN single point with Bader charges (16 atoms, 288 k-points): 18 s on 16 vCPUs (AMD EPYC)."]}}